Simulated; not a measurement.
{"material": "amorphous SiO₂/largely crystalline HfO₂ with an oxide layer of 50% Mg and 50% Tm, at 3.6×10¹⁴ cations/cm²", "family": "thinner and thicker dipole layers between amorphous silica and largely crystalline hafnia", "design": {"dopant": "Mg", "codopant": "Tm", "share": 50, "cations": 4}, "added_cations_1e14_per_cm2": {"Mg": 1.81, "Tm": 1.81}, "method": "Learned potentials made this structure. NEP89 quenched the two films, and PET-MAD relaxed them, and then, with every mass set to 25 u, melted the middle of the stack at 5000 K, held it at 3200 K for 4.5 ps, cooled it to 1400 K in 9 ps and then to 100 K, and relaxed it. r²SCAN in our DFT code at 500 eV (PAW, Γ point, dipole correction) then relaxed it for up to 12 steps, towards 0.12 eV/Å. Atoms tagged 0 stayed where the potentials put them, and those tagged 2 moved as one body. The undoped stacks' and crystalline oxides' values were calculated beforehand in our DFT code, with the same PAW files. A threshold shift is the vacuum step of a blank, which is the same stack with a layer of HfO₂, less this stack's. The learned potential is poor for open 4f shells, so it melted Lu in place of Tm, and only the DFT relaxation tells the two apart. There Tm is trivalent, with its 4f electrons held in the core, so their levels are left out of the gap. The blank's layer has as many cations as this one. What HSE06 adds to the blank is taken from a blank with eight. No cell was tested for whether bonds still join the silica to the hafnia.", "check_against_measurements": "At this dose the method failed its check. With La, Al and Y, mean shifts from the blank were 0.165 V off, where predicting no shift gives 0.166, though the three came out in the measured order. From the stack with no layer, which wasn't the check's zero, they were 0.05 V off. The measured values were interpolated or scaled from other doses, and the other elements and quantities are unchecked at this one. Measured with Mg alone, in other stacks: −0.2 V (Ritzenthaler et al., ICICDT 2015) and −0.5 V (Sato et al., VLSI Symposium 2008), both at unknown doses. No measured shift was compared for Tm.", "limits": "There is no silicon channel, gate metal or fixed charge, and the layer was put at the interface by hand. The potentials have no explicit long-range electrostatics. PET-MAD's energies favour large dipoles more than r²SCAN's do, so it probably exaggerates differences between layers. The slab's free faces can set its gap. The melt's height is fixed by an assumed volume for each oxide, which the added thickness mostly repeats.", "note": "This is one small glass. Its step scatters from glass to glass by 0.6 to 1.2 V, depending on the layer, so only the mean of many is a prediction. A state's shares are as our DFT code divides it among the atoms, and another division would give other shares.", "caution": "Some of these results are doubtful; see the notes after them.", "zero_of_the_shifts": "The blank only adds HfO₂ to HfO₂, which should shift nothing, yet its vacuum step lies 0.21 ± 0.05 V from that of the stack with no layer, for an unknown cause. So the zero of these shifts is unsure by about that much, and those from the blank were mostly more negative than the measured ones.", "threshold_shift_of_all_cells_V": {"mean": -0.26, "standard_error": 0.084, "cells": 127, "mean_from_the_stack_with_no_layer": -0.047}, "r2SCAN": {"vacuum_step_hafnia_less_silica_eV": -0.749, "slab_gap_eV": 3.907, "highest_filled_state_shares": {"Si": 0.0, "O": 0.96, "Hf": 0.04, "Mg": 0.0, "Tm": 0.0}, "lowest_empty_state_shares": {"Si": 0.01, "O": 0.44, "Hf": 0.55, "Mg": 0.0, "Tm": 0.0}, "threshold_shift_V": -0.837, "largest_force_left_eV_per_angstrom": 0.092, "dopants": {"Mg": {"effective_coordination_number": 4.74, "oxygen_bond_angstrom": 2.096, "share_of_its_oxygens_on_Si": 0.27, "share_of_its_oxygens_on_Hf": 0.91}, "Tm": {"effective_coordination_number": 4.94, "oxygen_bond_angstrom": 2.168, "share_of_its_oxygens_on_Si": 0.33, "share_of_its_oxygens_on_Hf": 0.78}}, "Si_O_Si_bridges": 39, "oxygens_on_one_Si": 17, "O_O_bonds": 0}, "structure_from_the_learned_potentials": {"cell_angstrom": [10.5, 10.5, 27.0], "elements": "Si Si Si Si O Si O O O O O O O O Si O Si O O O O Si Si O Si O Si Si O Si O Si O O Si O O Si Si O Si O O O Si O Si O O O O O O O O Si O O O Si O O O O O O Si O O O Si O O O O Hf Hf Hf O O Hf O Hf O Hf O O Hf O O Hf Hf O O Hf Hf O O Hf Hf O O O O Hf O O Hf O Hf O O Hf O O O O O O O Hf O O O O Hf Hf O O O O O Hf Hf O O O O O O O O Hf Hf O Mg O Tm O Mg O Tm O", "tags": "101101010100101010011001100100000010100100011100110111110010110101011110122222222111122111122121111111221112212121212212111211212211122212122222111111111", "positions_angstrom": [[8.14, 4.444, 12.686], [0.029, 0.477, 6.042], [5.166, 4.091, 12.864], [1.447, 1.024, 9.741], [0.359, 4.674, 5.403], [9.918, 3.383, 10.486], [9.82, 3.483, 7.425], [8.46, 8.622, 12.008], [0.684, 6.24, 7.612], [9.439, 0.483, 12.31], [0.181, 1.954, 5.39], [3.672, 9.9, 7.694], [0.181, 7.315, 9.937], [10.15, 7.222, 5.414], [5.056, 3.727, 9.208], [7.643, 7.976, 5.492], [10.378, 5.999, 9.022], [6.54, 6.491, 7.29], [8.519, 3.264, 5.122], [2.367, 0.869, 11.054], [1.357, 8.731, 12.059], [5.299, 6.483, 8.302], [2.772, 0.63, 7.093], [3.949, 4.743, 11.988], [8.334, 10.136, 11.386], [7.267, 3.893, 7.344], [9.726, 9.904, 8.563], [2.629, 5.544, 12.603], [4.418, 3.445, 7.793], [9.18, 8.419, 5.918], [9.658, 9.838, 5.242], [4.358, 3.107, 6.223], [4.987, 6.878, 5.211], [2.139, 1.494, 8.321], [9.891, 5.684, 17.676], [1.559, 10.446, 6.25], [2.628, 8.335, 9.657], [0.732, 6.16, 5.982], [6.57, 6.749, 5.701], [5.127, 7.916, 8.962], [3.713, 6.039, 5.874], [9.44, 8.628, 7.537], [3.912, 6.239, 7.478], [6.625, 4.233, 12.131], [3.953, 9.049, 9.077], [6.62, 5.273, 16.349], [8.556, 4.02, 8.299], [9.779, 0.637, 7.486], [5.003, 2.436, 13.018], [10.076, 7.362, 13.876], [2.232, 6.563, 5.481], [9.356, 3.595, 11.972], [5.491, 5.244, 9.376], [6.89, 0.356, 11.488], [8.495, 3.183, 9.649], [8.623, 7.435, 13.116], [7.074, 5.351, 5.051], [8.817, 5.601, 8.622], [10.24, 7.218, 17.324], [9.993, 3.36, 5.814], [2.137, 6.328, 11.255], [1.563, 4.537, 13.251], [3.708, 4.437, 5.526], [0.304, 2.075, 10.248], [3.584, 1.677, 6.134], [0.262, 4.651, 9.888], [7.146, 3.866, 5.72], [5.132, 2.603, 10.24], [0.658, 10.113, 9.358], [8.655, 10.016, 9.768], [1.571, 7.747, 10.742], [5.812, 2.971, 5.489], [0.531, 9.973, 14.315], [0.928, 6.661, 21.896], [7.931, 6.661, 21.889], [4.431, 0.042, 20.418], [6.18, 2.707, 21.519], [7.93, 0.044, 20.42], [6.18, 4.177, 20.126], [9.683, 6.706, 19.933], [9.68, 2.706, 21.526], [4.273, 2.777, 17.874], [5.304, 1.071, 14.539], [8.26, 3.913, 14.192], [9.197, 0.63, 14.428], [6.182, 6.705, 19.933], [9.681, 4.178, 20.135], [4.969, 0.842, 11.454], [1.077, 2.177, 17.168], [6.004, 2.593, 15.876], [7.096, 8.938, 15.641], [7.931, 5.292, 20.416], [7.926, 3.854, 21.946], [5.792, 10.463, 16.294], [0.931, 5.294, 20.422], [2.325, 3.405, 18.009], [5.276, 7.904, 16.518], [8.08, 0.051, 18.333], [9.438, 8.993, 17.805], [1.455, 0.504, 15.914], [0.77, 4.962, 18.338], [7.625, 2.685, 17.902], [2.677, 1.458, 19.936], [2.679, 9.43, 20.135], [7.915, 3.739, 16.174], [8.3, 5.489, 18.264], [9.002, 9.625, 15.859], [0.928, 0.044, 20.422], [6.182, 1.454, 19.936], [6.303, 6.549, 17.801], [2.677, 6.708, 19.938], [3.461, 0.727, 15.696], [4.43, 5.293, 20.417], [2.778, 6.766, 13.705], [4.432, 6.659, 21.892], [4.418, 10.499, 18.356], [9.679, 9.429, 20.13], [4.431, 3.852, 21.944], [0.464, 10.308, 17.702], [6.181, 9.426, 20.129], [5.936, 1.583, 17.803], [4.604, 5.519, 18.198], [7.216, 0.23, 14.301], [0.93, 1.412, 21.897], [8.462, 6.002, 12.4], [1.362, 8.099, 14.07], [2.68, 2.706, 21.522], [0.809, 1.758, 14.36], [7.929, 9.103, 21.946], [0.927, 9.104, 21.947], [2.257, 8.939, 15.897], [9.126, 1.969, 15.874], [4.036, 9.438, 16.766], [2.679, 7.957, 21.523], [4.431, 9.101, 21.946], [0.93, 3.854, 21.949], [2.497, 4.214, 16.233], [7.93, 1.412, 21.895], [7.627, 8.074, 17.396], [4.43, 1.41, 21.891], [2.68, 4.179, 20.133], [9.68, 1.457, 19.939], [6.181, 7.955, 21.519], [9.679, 7.956, 21.519], [7.454, 7.675, 14.215], [9.395, 1.577, 17.904], [5.01, 4.762, 14.274], [0.771, 3.776, 14.981], [4.588, 10.097, 10.064], [1.021, 0.372, 12.471], [4.551, 10.403, 13.166], [4.651, 4.373, 16.234], [9.746, 4.746, 16.315]]}, "structure_after_r2SCAN": {"cell_angstrom": [10.5, 10.5, 27.0], "elements": "Si Si Si Si O Si O O O O O O O O Si O Si O O O O Si Si O Si O Si Si O Si O Si O O Si O O Si Si O Si O O O Si O Si O O O O O O O O Si O O O Si O O O O O O Si O O O Si O O O O Hf Hf Hf O O Hf O Hf O Hf O O Hf O O Hf Hf O O Hf Hf O O Hf Hf O O O O Hf O O Hf O Hf O O Hf O O O O O O O Hf O O O O Hf Hf O O O O O Hf Hf O O O O O O O O Hf Hf O Mg O Tm O Mg O Tm O", "tags": "101101010100101010011001100100000010100100011100110111110010110101011110122222222111122111122121111111221112212121212212111211212211122212122222111111111", "positions_angstrom": [[8.164, 4.432, 12.611], [0.029, 0.477, 6.042], [5.242, 4.062, 12.758], [1.454, 1.004, 9.728], [0.359, 4.674, 5.403], [9.947, 3.366, 10.46], [9.82, 3.483, 7.425], [8.52, 8.593, 11.971], [0.684, 6.24, 7.612], [9.566, 0.422, 12.256], [0.181, 1.954, 5.39], [3.672, 9.9, 7.694], [0.212, 7.294, 9.938], [10.15, 7.222, 5.414], [5.046, 3.731, 9.209], [7.643, 7.976, 5.492], [10.381, 5.99, 9.016], [6.54, 6.491, 7.29], [8.519, 3.264, 5.122], [2.398, 0.819, 11.01], [1.465, 8.639, 12.042], [5.299, 6.483, 8.302], [2.772, 0.63, 7.093], [4.003, 4.654, 11.871], [8.412, 10.111, 11.378], [7.267, 3.893, 7.344], [9.726, 9.904, 8.563], [2.679, 5.436, 12.502], [4.418, 3.445, 7.793], [9.18, 8.419, 5.918], [9.658, 9.838, 5.242], [4.358, 3.107, 6.223], [4.987, 6.878, 5.211], [2.139, 1.494, 8.321], [10.078, 5.682, 17.523], [1.559, 10.446, 6.25], [2.66, 8.319, 9.633], [0.732, 6.16, 5.982], [6.57, 6.749, 5.701], [5.15, 7.92, 8.95], [3.713, 6.039, 5.874], [9.44, 8.628, 7.537], [3.912, 6.239, 7.478], [6.681, 4.193, 11.989], [3.979, 9.05, 9.067], [6.757, 5.28, 16.247], [8.556, 4.02, 8.299], [9.779, 0.637, 7.486], [5.09, 2.417, 12.966], [10.162, 7.291, 13.785], [2.232, 6.563, 5.481], [9.403, 3.583, 11.949], [5.487, 5.244, 9.371], [6.994, 0.378, 11.486], [8.517, 3.169, 9.639], [8.694, 7.403, 13.068], [7.074, 5.351, 5.051], [8.817, 5.601, 8.622], [10.455, 7.21, 17.165], [9.993, 3.36, 5.814], [2.192, 6.24, 11.164], [1.648, 4.391, 13.137], [3.708, 4.437, 5.526], [0.328, 2.067, 10.216], [3.584, 1.677, 6.134], [0.276, 4.636, 9.856], [7.146, 3.866, 5.72], [5.165, 2.568, 10.193], [0.662, 10.098, 9.344], [8.656, 9.998, 9.752], [1.632, 7.678, 10.71], [5.812, 2.971, 5.489], [0.677, 9.878, 14.255], [1.098, 6.673, 21.774], [8.101, 6.673, 21.767], [4.601, 0.054, 20.296], [6.35, 2.719, 21.397], [8.1, 0.056, 20.298], [6.35, 4.189, 20.004], [9.853, 6.718, 19.811], [9.85, 2.718, 21.404], [4.434, 2.781, 17.781], [5.472, 1.05, 14.464], [8.217, 3.909, 14.115], [9.386, 0.613, 14.362], [6.352, 6.717, 19.811], [9.851, 4.19, 20.013], [5.081, 0.824, 11.412], [1.25, 2.151, 17.04], [6.142, 2.589, 15.788], [7.292, 8.968, 15.618], [8.101, 5.304, 20.294], [8.097, 3.866, 21.824], [5.946, 10.453, 16.213], [1.101, 5.306, 20.3], [2.491, 3.365, 17.924], [5.476, 7.916, 16.449], [8.263, 0.042, 18.215], [9.647, 8.966, 17.754], [1.63, 0.426, 15.835], [0.924, 4.948, 18.214], [7.784, 2.674, 17.793], [2.847, 1.47, 19.814], [2.849, 9.442, 20.013], [8.069, 3.766, 16.094], [8.5, 5.468, 18.121], [9.199, 9.646, 15.821], [1.098, 0.056, 20.3], [6.352, 1.466, 19.814], [6.477, 6.556, 17.692], [2.847, 6.72, 19.816], [3.622, 0.696, 15.609], [4.6, 5.305, 20.295], [2.819, 6.639, 13.619], [4.602, 6.671, 21.77], [4.578, 10.505, 18.247], [9.85, 9.441, 20.008], [4.601, 3.864, 21.822], [0.688, 10.268, 17.659], [6.351, 9.438, 20.007], [6.092, 1.584, 17.691], [4.77, 5.531, 18.087], [7.397, 0.23, 14.254], [1.1, 1.424, 21.775], [8.47, 5.991, 12.329], [1.453, 7.998, 14.049], [2.85, 2.718, 21.4], [0.961, 1.652, 14.281], [8.099, 9.115, 21.824], [1.097, 9.116, 21.825], [2.438, 8.885, 15.803], [9.314, 2.023, 15.751], [4.204, 9.418, 16.68], [2.849, 7.969, 21.401], [4.601, 9.113, 21.824], [1.101, 3.866, 21.827], [2.651, 4.184, 16.152], [8.101, 1.424, 21.773], [7.844, 8.052, 17.338], [4.6, 1.422, 21.769], [2.85, 4.191, 20.011], [9.85, 1.469, 19.817], [6.351, 7.967, 21.397], [9.849, 7.968, 21.397], [7.578, 7.677, 14.208], [9.547, 1.58, 17.79], [5.116, 4.781, 14.144], [0.925, 3.665, 14.942], [4.646, 10.09, 10.04], [1.15, 0.226, 12.425], [4.69, 10.374, 13.114], [4.8, 4.375, 16.127], [9.912, 4.759, 16.159]]}, "notes_on_the_results": {"known_limit": "Where our DFT code holds a lanthanide's 4f shell in the core, it uses pslibrary's PAW files with an added f projector. That projector was set by agreement with VASP, so a repeat in VASP isn't wholly independent. "}, "run_times": ["melt and quench of 2 cells with the learned potential PET-MAD, 64 runs (153 atoms): 1,889 to 3,567 s each on 4 vCPUs (AMD EPYC, Intel Xeon).", "r²SCAN relaxation in our DFT code, 128 runs (153 atoms): 100 to 646 s each on 16 vCPUs (AMD EPYC, Intel Xeon).", "HSE06 single point in our DFT code, 4 runs (153 atoms): 414 to 759 s each on 16 vCPUs (AMD EPYC)."]}